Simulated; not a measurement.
{"formula": "La4IrPSe2", "space_group": "P2/m", "property": "plasma frequency and Fermi velocity", "method": {"name": "r²SCAN+rVV10", "program": "The DFT code and BoltzTraP2 26.3.1", "known_error": "In our tests on 28 metals, its plasma frequencies missed the measured ones by 13% in the median and were mostly too high, most of all in the magnets Fe and FeSn, at 1.7 and 2.6 times the measured."}, "notes": ["BoltzTraP2 interpolated the bands from 708 irreducible k-points. The sums over the Fermi surface are at 300 K, without spin–orbit coupling. The plasma frequency is Drude's, unscreened. All electrons are taken to have one mean free path λ, which isn't calculated. Correlations that make electrons heavier are left out."], "values": {"plasma_frequency_eV": 2.2, "rms_fermi_velocity_1e5_m_per_s": 2.56, "resistivity_times_mean_free_path_1e-16_ohm_m2": 28.5, "lowest_plasma_frequency_eV": 1.83, "highest_plasma_frequency_eV": 2.49, "resistivity_times_mean_free_path_along_best_axis_1e-16_ohm_m2": 22.8, "resistivity_times_mean_free_path_along_worst_axis_1e-16_ohm_m2": 37.1}, "structure": {"cell": {"a": 7.383, "b": 4.238, "c": 7.502, "beta": 107.73}, "sites": [["La", "2m", 0.2436, 0, 0.776], ["La", "2n", 0.2436, 0.5, 0.2334], ["Ir", "1a", 0, 0, 0], ["P", "1e", 0.5, 0.5, 0], ["Se", "1f", 0, 0.5, 0.5], ["Se", "1g", 0.5, 0, 0.5]], "relaxed_in": "r²SCAN+rVV10", "starting_structure": "a calculated one from the Alexandria database"}, "ground_state": {"method": "r²SCAN+rVV10", "program": "dft", "energy_above_hull_meV_per_atom": 48, "magnetic_order": "none"}, "notes_on_the_results": {"notes": ["The plasma frequency is 2.49 eV along b, 2.22 at 19° from the normal to the bc plane and 1.83 at 19° from c, with a root mean square of 2.20. On their own k-mesh, these sums have 0.79 states per eV and atom at the Fermi level.", "The resistivity times λ is 22.8 × 10⁻¹⁶ Ω m² along b, 28.9 at 15° from the normal to the bc plane and 37.1 at 15° from c, with a harmonic mean of 28.5."]}, "run_times": {"this_property": ["r²SCAN+rVV10 single point with band energies, 5 runs (8 atoms, 224 k-points): from 13 s (bands at 100 k-points) to 27 s (bands at 708 k-points) on 16 vCPUs (AMD EPYC), summing to 90 s.", "BoltzTraP2, band interpolation and Boltzmann transport, 3 runs (8 atoms, 3 bands): from 3 s (100 irreducible k-points) to 5 s (708 irreducible k-points) on 4 vCPUs (AMD EPYC), summing to 12 s.", "Together these used 25 vCPU-minutes."]}}